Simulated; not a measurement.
{"subject": "Diffusion of one V adatom on bare β-Mo₂N(001)", "series": ["Adatoms on bare β-Mo₂N(001), in which the adatom changes", "V adatoms on bare faces of compounds and semiconductors, in which the substrate changes"], "substrate": "The cell has Mo₆₄N₃₂ and one adatom, in 12.01 × 12.01 Å at 90°, and is 21.9 Å high. The slab was cut from the bulk crystal, with 4 atomic layers. The lowest 2 are held at the bulk's places. The best arrangements from annealing with the learned potential PET-MAD-S were at most 0.01 eV lower in DFT. Its lattice constants are r²SCAN+rVV10's. In r²SCAN+rVV10 this slab is slightly lower with weak magnetic moments, which may be an artefact of the functional. The clean slab was relaxed in each semilocal method, also from one random shake, which found nothing lower by over 0.02 eV.", "method": {"rev-vdW-DF2": "Plane-wave PAW in the DFT code, with a cutoff of 510 eV (the middle of a smooth one), 3 × 3 k-points centred on Γ, Gaussian smearing of 0.15 eV extrapolated to zero, and a dipole correction. Spin is collinear, with a free moment. Each site and saddle is converged to 0.03 eV/Å on DFT's own forces, and each saddle's DFT curvature along its path is negative or nearly zero, unless a doubt says otherwise. Forces had an SCF tolerance of 1e-6 eV an atom, which is looser than the default. Each energy had the default, and the program's search for lower electronic states. In a magnetic slab that search keeps the order of the slab's moments.", "r²SCAN+rVV10": "Converged in the same way in the same cell, with a cutoff of 510 eV. Its points began at rev-vdW-DF2's, and it had no search of its own for other sites or paths.", "RPBE": "Converged in the same way in the same cell, with a cutoff of 510 eV. Its points began at rev-vdW-DF2's, and it had no search of its own for other sites or paths.", "search": "The learned potential PET-OMat-S v1.0.0, corrected to this case's 19 rev-vdW-DF2 points, proposed the structures. From 9 unlike places it found 2 sites and traced 2 paths between sites. Exchange with the surface's atoms isn't covered. Every energy here is DFT's, but which sites a saddle joins, and the stability of each point in other directions, rest on that corrected potential.", "left_out": "The energies have no zero-point or thermal part, and no spin–orbit coupling. The cell is neutral, and the surface has no defects but those named."}, "known_errors": ["Against 87 measured barriers on flat faces, mostly of metals, r²SCAN+rVV10's median error is 26% (0.08 eV), more often too high than too low, which misses our mark of 20%. Between cases that share an adatom or a substrate and differ by over 0.1 eV, it has the right order in 169 of 186 pairs, with a mean error of 47% of the mean difference. The measurements have errors too, and those of different laboratories sometimes differ severalfold. Only 9 of them aren't on metals (Ge(001), Si(001), TiO2(110), graphene), and there the median error is 31% (0.09 eV), or 26% in PBEsol.", "Against 26 measured adsorption energies of metal atoms, nearly all on metals, r²SCAN+rVV10's median error is 26% (0.53 eV; always guessing the measured median gives 15%), and it binds too strongly in 21. That misses our mark of 10%.", "A harder search from other starts, begun on another potential, was made for 19 random cases of this sort (4 slower ones, on the less symmetric faces above all, had not ended, and may do worse). It changed 1 of 18 barriers by over 0.03 eV (+0.12 eV), and 3 more had a value in only one of the searches. Rearranged structures are only met by chance, and it met one over 0.1 eV below the usual search's lowest in 4 of those cases. In one its lowest site was 0.1 eV (3%) lower.", "Thicker or wider slabs of this sort weren't tried with an adatom."], "meanings": "An adsorption energy is from the clean slab and the free atom, and is negative where the atom binds. A barrier for hopping is the highest saddle on the lowest route that was found from the adatom's lowest site to a copy of it, less that site's energy. A structure counts as rearranged, and not as a site, if an atom of the slab has left its place, or if the adatom lies over 2 Å below where it would touch the slab from above (by covalent radii).", "doubts": ["Some of these results are doubtful; see the notes after them."], "energies_eV": {"barrier for hopping, in the easiest direction": {"rev-vdW-DF2": 0.635, "r²SCAN+rVV10": 0.502, "RPBE": 0.575}, "adsorption energy": {"rev-vdW-DF2": -4.207, "r²SCAN+rVV10": -3.409, "RPBE": -3.243}}, "agreement_between_methods": ["The barrier for hopping spans 0.133 eV among these 3 methods, or 23% of their mean size.", "The adsorption energy spans 0.964 eV among these 3 methods, or 27% of their mean size.", "They agree on the sign of each energy that more than one of them gives."], "rates_per_second": {"about": "At 25, 100, 250 and 400 °C, for crossing one copy of that saddle from the site that its barrier counts from, by transition-state theory with no tunnelling or recrossing. Every method takes rev-vdW-DF2's prefactors, which treat the adatom alone, on a held slab, as a quantum harmonic oscillator. The prefactors haven't been checked against measurements, and an error of 0.1 eV in a barrier changes a rate 49-fold at 25 °C and 5.6-fold at 400 °C.", "hopping, in the easiest direction": {"prefactor": "4.0e12, 3.9e12, 3.9e12, 3.9e12 (from vibrations of 4.5, 5.2 and 6.1 THz at the site, and 5.0 and 7.4 THz across the saddle)", "rev-vdW-DF2": "7.3e1, 1.0e4, 3.0e6, 6.9e7", "r²SCAN+rVV10": "1.3e4, 6.6e5, 5.7e7, 6.9e8", "RPBE": "7.6e2, 6.8e4, 1.1e7, 2.0e8", "fastest_over_slowest": "1.8e2, 63, 19, 9.9"}}, "routes_in_rev-vdW-DF2": {"barrier for hopping, in the easiest direction": "Routes of this height span the whole plane. On the corrected potential one of them has 2 moves, of 2.5 and 2.5 Å, and advances by (-3.0, -3.0) Å."}, "sites_and_saddles_in_rev-vdW-DF2": {"lowest site": {"nearest_neighbours_A": "2 Mo at 2.45, 2 Mo at 2.49", "height_over_the_clean_slab's_outermost_atom_A": 0.99, "most_displaced_atom_of_the_slab": "N, by 0.10 Å", "adatom's_Bader_charge_e": 0.34, "adatom's_Hirshfeld_moment_muB": 0.0, "change_in_the_work_function_eV": -0.09, "atoms_around_the_adatom_A": "V 0.00 0.00 0.00; Mo 1.49 -1.49 -1.25; Mo -1.49 1.49 -1.25; Mo -1.50 -1.50 -1.29; Mo 1.50 1.50 -1.29; Mo 0.00 0.00 -3.05; N -0.01 3.09 -1.04; N 3.09 -0.01 -1.04; N 0.01 -3.09 -1.05; N -3.09 0.01 -1.04; N 1.50 -1.50 -3.29; N -1.50 1.50 -3.29"}, "saddle of the hop": {"energy_over_the_lowest_site_eV": 0.635, "nearest_neighbours_A": "1 Mo at 2.15, 1 N at 2.22, 1 Mo at 2.40", "height_over_the_clean_slab's_outermost_atom_A": 1.23, "most_displaced_atom_of_the_slab": "Mo, by 0.18 Å", "adatom's_Bader_charge_e": 0.51, "adatom's_Hirshfeld_moment_muB": 0.0, "change_in_the_work_function_eV": -0.18, "adatom's_rough_share_of_the_motion_along_the_path": 0.88, "atoms_around_the_adatom_A": "V 0.00 0.00 0.00; Mo -1.43 -0.32 -1.57; N 0.20 -1.84 -1.22; Mo 1.85 -0.32 -1.50; Mo -1.26 2.59 -1.50; N -2.93 1.21 -1.32; Mo 1.63 2.62 -1.55; Mo 0.25 1.21 -3.32; N 3.26 1.20 -1.24; Mo 0.15 -1.83 -3.40; Mo -1.34 -3.36 -1.50; N 1.67 -0.34 -3.52; Mo 1.69 -3.33 -1.59"}, "other site 1": {"energy_over_the_lowest_site_eV": 0.145, "nearest_neighbours_A": "1 N at 1.86, 1 Mo at 2.20", "height_over_the_clean_slab's_outermost_atom_A": 1.4, "most_displaced_atom_of_the_slab": "N, by 0.29 Å", "adatom's_Bader_charge_e": 0.53, "adatom's_Hirshfeld_moment_muB": 0.0, "change_in_the_work_function_eV": -0.21, "atoms_around_the_adatom_A": "V 0.00 0.00 0.00; N -0.74 0.76 -1.53; Mo 1.01 -0.99 -1.69; Mo -2.05 -1.00 -1.64; Mo 1.02 2.07 -1.64; Mo -2.16 2.18 -1.80; Mo -0.55 0.57 -3.63; N 2.49 -2.48 -1.45"}}, "clean_surface": {"work_function_eV": {"rev-vdW-DF2": 4.14, "r²SCAN+rVV10": 3.77, "RPBE": 3.64}, "top_layer's_d_band_centre_from_the_Fermi_level_eV": {"rev-vdW-DF2": {"Mo": -0.27}}, "largest_Hirshfeld_moment_of_an_atom_muB": {"rev-vdW-DF2": 0.0, "r²SCAN+rVV10": 0.51, "RPBE": 0.0}}, "free_atom": {"moment_muB": {"rev-vdW-DF2": 5.0, "r²SCAN+rVV10": 5.0, "RPBE": 5.0}, "has_fractional_occupations_in": ["rev-vdW-DF2"], "note": "Each is that method's lowest state, while the real atom has 3 unpaired electrons (by ASE's table)."}, "notes_on_the_results": {"doubts": ["The clean slab is magnetic in r²SCAN+rVV10 (up to 0.51 μB on an atom), but not in rev-vdW-DF2 and RPBE. That magnetism may be an error of the functional, which its values then carry."]}, "run_times": ["r²SCAN+rVV10 relaxation of a clean slab (96 atoms): 3,805 s on 16 vCPUs (AMD EPYC).", "rev-vdW-DF2 relaxation of a clean slab, 2 runs (96 atoms): 217 to 707 s each on 16 vCPUs (AMD EPYC).", "search for sites and paths on the learned potential PET-OMat-S v1.0.0 (97 atoms): 84 s on 8 vCPUs (Intel Xeon).", "rev-vdW-DF2 single points that steer the search in the DFT code, 5 runs (97 atoms): 15 to 24 s each on one H100.", "search for sites and paths on the learned potential PET-OMat-S v1.0.0, corrected to the DFT points so far, 2 runs (97 atoms): 184 to 277 s each on 8 vCPUs (AMD EPYC).", "rev-vdW-DF2 points that settle a minimum, and its search for lower states, in the DFT code, 2 runs (97 atoms): 52 to 55 s each on one H100.", "rev-vdW-DF2 points that settle a saddle, and its search for lower states, in the DFT code (97 atoms): 70 s on one H100.", "rev-vdW-DF2 single point of a clean slab, with the search for lower states, in the DFT code (96 atoms): 525 s on 16 vCPUs (AMD EPYC).", "rev-vdW-DF2 states of a free atom in the DFT code (1 atoms): 82 s on 8 vCPUs (AMD EPYC).", "rev-vdW-DF2 single points for the adatom's vibrations in the DFT code, 2 runs (97 atoms): 30 to 31 s each on one H100.", "r²SCAN+rVV10 single point of a clean slab, with the search for lower states, in the DFT code (96 atoms): 1,159 s on 16 vCPUs (AMD EPYC).", "r²SCAN+rVV10 states of a free atom in the DFT code (1 atoms): 96 s on 8 vCPUs (AMD EPYC).", "r²SCAN+rVV10 points that settle a minimum, and its search for lower states, in the DFT code, 2 runs (97 atoms): 91 to 134 s each on one H100.", "r²SCAN+rVV10 points that settle a saddle, and its search for lower states, in the DFT code (97 atoms): 164 s on one H100.", "RPBE relaxation of a clean slab, 2 runs (96 atoms): 234 to 774 s each on 16 vCPUs (AMD EPYC).", "RPBE single point of a clean slab, with the search for lower states, in the DFT code (96 atoms): 645 s on 16 vCPUs (AMD EPYC).", "RPBE states of a free atom in the DFT code (1 atoms): 34 s on 8 vCPUs (AMD EPYC).", "RPBE points that settle a minimum, and its search for lower states, in the DFT code, 2 runs (97 atoms): 53 to 67 s each on one H100.", "RPBE points that settle a saddle, and its search for lower states, in the DFT code (97 atoms): 101 s on one H100."]}